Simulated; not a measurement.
{"formula": "Na5SrNbP4", "space_group": "Cc", "property": "relaxed structure and formation energy", "method": {"name": "r²SCAN", "program": "dft", "known_error": "On compounds other than oxides and halides in our tests, it missed measured formation enthalpies by 0.06 eV per atom and volumes by 1.6% on average. Its competing phases and elements may have used any of our builds. Put on one zero, their energies agreed within 0.13 meV per atom in nine of ten, but about one magnetic run in fifty ended in another state."}, "notes": ["A learned potential took the relaxation's first steps, and DFT finished it. No distortion of lower symmetry was looked for, except any that an order of spins or orbitals brings, so the crystal may be unstable against one.", "The hull is built from a list of measured and predicted phases of these elements, in the same method. Most of those were relaxed by a learned potential and then loosely by DFT, which in a few left the potential's cell as it was.", "In our tests the cohesive energies of 22 transition metals missed by 0.4 eV per atom on average, and a compound carries its elements' errors in proportion.", "A label such as Na1 counts that element's sites, in the structure's order.", "Our list of phases has no other structure of this formula, so none was compared.", "The relaxed crystal is itself among the listed phases, one from the Materials Project.", "The gap in r²SCAN is typically 20 to 30% too narrow, by our tests."], "values": {"formation_energy_eV_per_atom": -0.773, "energy_above_hull_meV_per_atom": 0, "cohesive_energy_eV_per_atom": 3.24, "band_gap_eV": 1.58, "gap_is_direct": false, "least_direct_gap_eV": 1.74, "density_g_per_cm3": 2.53, "volume_Å3_per_atom": 25.02, "magnetic_order": "none", "dimensions_of_bonding": 3, "is_polar": true, "nearest_neighbours_Å": {"Nb–P": 2.38, "Na–P": 2.85, "Sr–P": 3.02}, "neighbours": {"Na1": "6 P at 3.04 to 3.60 Å, 2 Nb at 3.28 and 3.55 Å and 3 Na (1 at 3.30, 1 at 3.36 and 1 at 3.49 Å) [NaP₆ octahedron, uneven bonds, angles 68 to 105°]", "Na2, Na3 and Na4": "4 P at 2.85 to 3.12 Å [NaP₄, with angles of 79 to 135°]", "Na5": "6 P at 2.98 to 3.57 Å, 1 Nb at 3.31 Å and 3 Na (1 at 3.32, 1 at 3.38 and 1 at 3.57 Å) [NaP₆ octahedron, uneven bonds, angles 69 to 106°]", "Sr": "6 P at 3.02 to 3.54 Å, 1 Nb at 3.31 Å and 2 Na at 3.45 and 3.46 Å [SrP₆ octahedron, uneven bonds, angles 70 to 103°]", "Nb": "4 P (1 at 2.38, 2 at 2.39 and 1 at 2.42 Å) [NbP₄ tetrahedron]", "P1": "1 Nb at 2.39 Å, 7 Na (5 at 2.98 to 3.12 and 2 at 3.57 to 3.60 Å) and 2 Sr at 3.02 and 3.54 Å", "P2": "1 Nb at 2.42 Å, 5 Na at 2.94 to 3.27 Å and 2 Sr at 3.07 and 3.22 Å", "P3 and P4": "1 Nb at 2.38 to 2.39 Å, 6 Na at 2.85 to 3.33 Å and 1 Sr at 3.06 to 3.18 Å"}, "lowest_mixture_of_other_formulas": [{"formula": "Na7NbP4", "space_group": "Pmn2_1", "share_of_atoms": 0.727, "formation_energy_eV_per_atom": -0.623, "structure_is_by_analogy": true}, {"formula": "SrP", "space_group": "P-62m", "share_of_atoms": 0.121, "formation_energy_eV_per_atom": -1.251, "structure_is_from": "the Materials Project"}, {"formula": "NaSrP", "space_group": "P-62m", "share_of_atoms": 0.091, "formation_energy_eV_per_atom": -0.989, "structure_is_from": "the Materials Project"}, {"formula": "NbP", "space_group": "I4_1md", "share_of_atoms": 0.061, "formation_energy_eV_per_atom": -1.107, "structure_is_from": "the Materials Project"}], "energy_above_that_mixture_meV_per_atom": -12}, "structure": {"cell": {"a": 9.303, "b": 16.09, "c": 7.354, "beta": 90.26}, "sites": [["Na", "4a", 0, 0.0328, 0], ["Na", "4a", 0.0121, 0.361, 0.3366], ["Na", "4a", 0.2282, 0.4312, 0.8163], ["Na", "4a", 0.288, 0.0708, 0.3445], ["Na", "4a", 0.3035, 0.2681, 0.5011], ["Sr", "4a", 0.2091, 0.2354, 0.0066], ["Nb", "4a", 0.0093, 0.1646, 0.6123], ["P", "4a", 0.004, 0.1686, 0.2873], ["P", "4a", 0.0045, 0.3071, 0.7177], ["P", "4a", 0.2187, 0.0962, 0.7229], ["P", "4a", 0.2937, 0.4031, 0.2088]], "relaxed_in": "r²SCAN", "before_relaxation": {"source": "a calculated one from the Materials Project", "space_group": "Cc", "cell": {"a": 9.301, "b": 16.077, "c": 7.35, "beta": 90.14}, "sites": [["Na", "4a", 0, 0.0329, 0], ["Na", "4a", 0.0115, 0.3606, 0.3356], ["Na", "4a", 0.2267, 0.4313, 0.8183], ["Na", "4a", 0.288, 0.0708, 0.3438], ["Na", "4a", 0.3034, 0.2681, 0.5019], ["Sr", "4a", 0.2094, 0.2355, 0.0066], ["Nb", "4a", 0.0097, 0.1646, 0.6125], ["P", "4a", 0.0039, 0.1683, 0.2867], ["P", "4a", 0.005, 0.3074, 0.7178], ["P", "4a", 0.2195, 0.096, 0.7227], ["P", "4a", 0.2936, 0.4033, 0.21]]}}, "notes_on_the_results": {"notes": ["Through its 4 to 6 P, each Na shares faces with 1 to 4 Na, 0 to 2 Sr and 0 to 1 Nb, edges with 1 to 4 Na, 0 to 2 Sr and 1 Nb, and corners with 12 to 16 Na (Na–P–Na 86 to 151°), 0 to 4 Sr and 1 to 2 Nb. Through its 6 P, Sr shares faces with 4 Na and 1 Nb, edges with 6 Na and 1 Nb, and corners with 12 Na, 4 Sr (Sr–P–Sr 131 to 141°) and 1 Nb. Through its 4 P, Nb shares faces with 2 Na and 1 Sr, edges with 5 Na and 1 Sr, and corners with 8 Na and 1 Sr.", "The formation energy is relative to bcc Na, fcc Sr (ferromagnetic in r²SCAN, unlike the real metal; the moments lower that metal by about 8 meV per Sr atom), bcc Nb and black P (measured enthalpies usually start from red P or else from white P, which lies higher).", "No moments survive from a start with parallel spins.", "The band gap is indirect, from a point near k = (0.33, 0.35, 0.42) to Γ. The least direct gap lies at the zone-boundary point k = (0.5, 0.5, −0.5). Here k is in the reciprocal axes of the conventional cell."]}, "run_times": {"relaxation_and_ground_state": ["The learned potential PET-MAD, first guess at the structure, which DFT may not use (22 atoms): 15 s on 4 vCPUs (Intel Xeon).", "r²SCAN single point, 2 runs (22 atoms): 29 s (80 k-points) and 45 s (3×3×3 k-mesh, spin-polarised) on 4 vCPUs.", "r²SCAN relaxation (22 atoms, 3×3×3 k-mesh, 5 steps): 28 s on 4 vCPUs (AMD EPYC 9R45).", "r²SCAN single point with band energies (22 atoms, 3×3×3 k-mesh, bands at 61 k-points): 18 s on 16 vCPUs (AMD EPYC).", "r²SCAN single point with band energies, 2 runs (22 atoms, 3×3×3 k-mesh): 39 s (bands at 15 k-points) and 83 s (bands at 53 k-points) on 4 vCPUs (Intel Xeon).", "Together these used 21 vCPU-minutes."]}}